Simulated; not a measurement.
{"fragment": "Al(N(CH3)2)I2", "formula": "AlC2H6NI2", "face": "θ-CuAl₂(001)", "about": "Part of a network of reactions for the thermal atomic layer deposition of CuAl2 on itself. The slab was cut from the crystal at rev-vdW-DF2's lattice (a = 6.044, c = 4.870 Å), and is 7.1 Å thick, with its lowest 55% of atoms held and Al outermost. In rev-vdW-DF2 it had the lowest surface energy of 29 endings of 9 low-index faces that aren't polar, each in its smallest cell, at chemical potentials midway between those of the film's equilibria with its two neighbouring solids. In rev-vdW-DF2's tests of this slab with Cl, CO and an adatom, a finer k-mesh than the energies' moved an energy of adsorption by up to 0.07 eV (5.8%), a wider cell (where the site was the same) by 0.02 eV (1.8%), and more held layers by 0.10 eV (8.0%), where the percentages are of those energies' mean size. The film is taken to be this form of the crystal, though it may grow in another, or be amorphous.", "method": "Plane-wave PAW DFT. rev-vdW-DF2 made the structures and vibrations, from starts that learned potentials proposed, and r²SCAN+rVV10, optB88-vdW and RPBE are single points on those structures. optB88-vdW is close kin to rev-vdW-DF2, so their agreement shows little, and RPBE has no dispersion, so it binds large fragments too weakly. A star marks what is adsorbed. Each fragment is alone in its cell on a clean face, where a film that grows is crowded and rough. Energies are electronic, with no zero-point energy unless they say so. The slab is Al64Cu24, with its lowest 48 atoms held, in a cell of 1.46 nm² by 25 Å, with a dipole correction. Its k-mesh is 3×3 for structures and 3×3 for energies, which are extrapolated from a Gaussian smearing of 0.2 eV. Each energy had a search for lower electronic states. rev-vdW-DF2's also tested for a magnet, and the other methods have spin only where it found one. Free molecules and solids were relaxed in rev-vdW-DF2 too, in cells and meshes of their own, and each method has one cutoff for them and the slab. Atoms count as bonded within 1.22 times the sum of their covalent radii plus 0.1 Å, and hollows of different stacking aren't told apart. Wavenumbers are with the slab held still, so by the reduced mass the stretch of a bond to one of its atoms is too low, by up to about half where that atom is much the lighter.", "search": "The learned potential PET-MAD relaxed 64 starts, which were made by docking it at random sites. It then tried 32 changes to the lowest. Another learned potential relaxed 96 more starts. DFT relaxed 5 of the proposed structures.", "known_errors": ["Against 9 binding energies of H, O and small molecules on Ru, Rh and Ir, derived from measurements, the mean absolute error was 0.33 eV (29% of the mean size) in rev-vdW-DF2, 0.49 (43%) in r²SCAN+rVV10, 0.33 (29%) in optB88-vdW and 0.29 (25%) in RPBE. In rev-vdW-DF2, all of them were too strong. RPBE's error is mostly that of NH₃ and two alkanes, which it binds too weakly or not at all. In rev-vdW-DF2, 7 differences between them of over 0.2 eV (0.61 on average) were 25% off, and 100% had the right sign. So rev-vdW-DF2 missed our pass mark (0.2 eV and 25%, with differences under 50% off and 85% right in sign). Trends between faces are barely tested. No measured case had a halogen, a precursor or a large ligand, or was on Mo or a compound.", "In all 26 whole reactions that were checked against tabulated enthalpies (of metal halides, carbonyls and RuO₄), all four methods put the way from the gaseous precursor to the film too far uphill, by a mean 1.6 to 1.9 eV a molecule (47% to 57% of the mean size). Their spread doesn't show this error, and how it's shared among the steps is unknown.", "A random 75 early fragments were searched again, about three times as hard and from another seed. In rev-vdW-DF2 that found a state over 0.1 eV lower (3% of a mean formation energy) in 6 of them, by at most 0.8 eV. The larger ones among them had had about 50 to 65 starts on PET-MAD, where later ones have 112."], "first_starts_that_became_something_else_on_PET-MAD": {"Al(N(CH3)2)I* + I*": 12}, "adsorption_energy_eV": {"reaction": "Al(N(CH3)2)I2(g) → Al(N(CH3)2)I2*", "rev-vdW-DF2": -2.42, "r²SCAN+rVV10": -2.56, "optB88-vdW": -2.51, "RPBE": -1.15, "range": "1.41 eV, 65% of their mean size (0.14 eV without RPBE)", "signs": "agree"}, "formation_energy_eV": {"reaction": "Al(solid) + 2 CH4(g) + NH3(g) + 2 HI(g) → Al(N(CH3)2)I2* + 3.5 H2(g)", "rev-vdW-DF2": -2.74, "r²SCAN+rVV10": -2.73, "optB88-vdW": -3.1, "RPBE": -0.96, "range": "2.14 eV, 90% of their mean size (0.37 eV without RPBE)", "signs": "agree"}, "desorption": {"about": "Whole, by detailed balance with an ideal gas, assuming that every collision sticks with no barrier, on 15 sites a nm². It may react sooner. The adsorbate's atoms vibrate harmonically on a rigid slab, with imaginary modes and those under 50 cm⁻¹ raised to that, which understates the entropy of what is loosely bound.", "°C": [200, 300, 400], "rev-vdW-DF2_zero_point_change_on_adsorbing_eV": 0.03, "free_energy_of_adsorption_at_10_Pa_eV": {"rev-vdW-DF2": [-0.92, -0.62, -0.33], "r²SCAN+rVV10": [-1.07, -0.77, -0.47], "optB88-vdW": [-1.01, -0.71, -0.42], "RPBE": [0.34, 0.64, 0.94]}, "log10_rate_constant_per_s": {"rev-vdW-DF2": [-6.2, -1.9, 1.1], "r²SCAN+rVV10": [-7.7, -3.2, 0.0], "optB88-vdW": [-7.1, -2.7, 0.4], "RPBE": [7.3, 9.2, 10.6], "range": [15.0, 12.4, 10.6], "range_without_RPBE": [1.5, 1.3, 1.1]}}, "in_rev-vdW-DF2": {"bonded": "Al to 2 Al; N to 1 Al; I to 1 Al", "bonds_to_the_slab_Å": {"Al1–Al(s)": [2.59, 2.87], "N6–Al(s)": [2.02], "I11–Al(s)": [3.02]}, "own_bonds_Å": {"Al1–N6": 1.97, "C2–N6": 1.49, "N6–C7": 1.49, "Al1–I11": 2.63, "Al1–I12": 2.55}, "bader_charge_e": "not given, as its basins were doubtful", "work_function_eV": {"clean": 4.06, "with_it": 4.16}, "largest_move_of_a_slab_atom_Å": 0.64, "wavenumbers_cm-1": "16 27 36 47 55 84 101 155 196 205 232 262 279 301 343 353 449 507 876 1007 1072 1084 1132 1202 1384 1411 1412 1430 1433 1447 2895 2906 2966 2969 3003 3024", "poses_and_their_eV_above_it_on_the_structures_mesh": [["Al to 2 Al; N to 1 Al; I to 1 Al", 0.0], ["Al to 3 Al; N to 1 Al; I to 1 Al", 0.02], ["Al to 2 Al; N to 1 Al; I to 1 Al", 0.03], ["Al to 4 Al and 1 Cu; N to 1 Al; I to 1 Al", 0.24]], "structure_Å": "Al1 0.00 0.00 2.30; C2 2.56 1.29 3.04; H3 3.10 0.44 2.61; H4 2.40 1.10 4.11; H5 3.19 2.20 2.94; N6 1.27 1.51 2.35; C7 0.66 2.75 2.90; H8 1.33 3.61 2.72; H9 0.49 2.64 3.99; H10 -0.31 2.95 2.42; I11 1.41 -2.09 3.05; I12 -2.01 0.39 3.82; Al(s) -0.69 -0.60 -0.12; Al(s) 1.42 1.53 0.34; Al(s) 2.21 -1.91 0.14"}, "run_times": ["a search for a fragment's poses with the learned potential PET-MAD (100 atoms): 253 s on 16 vCPUs (AMD EPYC).", "relaxations with a learned potential, and not DFT (100 atoms): 18 s on one shared H100.", "rev-vdW-DF2 relaxation of a slab, 6 runs (88 to 100 atoms): 45 to 218 s each on 16 vCPUs (AMD EPYC).", "rev-vdW-DF2 single point on a slab, with a search for lower electronic states, 4 runs (88 to 100 atoms): 29 to 243 s each on 16 vCPUs (AMD EPYC).", "r²SCAN+rVV10 single point on a slab, with a search for lower electronic states, 2 runs (88 to 100 atoms): 112 to 130 s each on 16 vCPUs (AMD EPYC).", "optB88-vdW single point on a slab, with a search for lower electronic states, 2 runs (88 to 100 atoms): 32 to 43 s each on 16 vCPUs (AMD EPYC).", "RPBE single point on a slab, with a search for lower electronic states, 2 runs (88 to 100 atoms): 34 to 41 s each on 16 vCPUs (AMD EPYC).", "rev-vdW-DF2 force constants of an adsorbate by finite differences in the DFT code, 2 runs (100 atoms): 741 to 774 s each on 16 vCPUs (AMD EPYC)."]}